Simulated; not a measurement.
{"formula": "TlC6OF5", "space_group": "P-1", "property": "Seebeck coefficient against doping and temperature", "of": {"carriers": "holes"}, "method": {"name": "Boltzmann equation at a constant relaxation time, on HSE06's bands with spin–orbit coupling, as our own script fitted them to its levels and r²SCAN's", "program": "The DFT code and BoltzTraP2 26.3.1", "known_error": "In our only tests with gaps over 1 eV in r²SCAN, on three oxides and TiCoSb, whose gaps reach 2.2 eV, it fell short of all 14 measured coefficients, typically by a third. Our checks add no k-points between the lines that a note describes, so a value can occasionally be off by several times what they show, above all where many bands cross near an edge, as in a supercell."}, "notes": ["Each mass is that of one parabolic band with as many holes and the same conductivity or Seebeck coefficient.", "The values without an axis are for grains of all orientations side by side. In so low a symmetry the axes are the conductivity's principal ones, which are found anew at each doping and temperature.", "While one sign of carrier conducts, the coefficient depends on how the relaxation time changes with energy, and not on its length. The second set of values has scattering in proportion to the density of states, which in doped crystals missed measurements by more, nearly always falling short, and sometimes had the wrong sign.", "The highest power factor is sought among the dopings of 10¹⁷ to 10²¹ per cm³ that give the coefficient the carriers' own sign, and leave the Fermi level within 0.5 eV of the gap.", "Doping only moves the Fermi level in the static crystal's bands, which is crude at 10²¹ per cm³. Phonon drag and polarons are left out, and whether the crystal can be so doped or so heated isn't calculated.", "The remaining notes are on the crystal's structure and ground state.", "The gap in r²SCAN+rVV10 is typically 20 to 30% too narrow, by our tests."], "caution": "Some of these results are doubtful; see the notes after them.", "structure": {"cell": {"a": 4.161, "b": 8.913, "c": 9.683, "alpha": 109.17, "beta": 102.21, "gamma": 88.6}, "sites": [["Tl", "2i", 0.1975, 0.344, 0.3215], ["C", "2i", 0.0097, 0.8825, 0.3057], ["C", "2i", 0.0241, 0.2258, 0.6232], ["C", "2i", 0.2023, 0.1278, 0.8288], ["C", "2i", 0.2679, 0.3501, 0.6801], ["C", "2i", 0.4462, 0.2485, 0.8895], ["C", "2i", 0.4768, 0.3555, 0.8164], ["O", "2i", 0.2927, 0.454, 0.6127], ["F", "2i", 0.1715, 0.0232, 0.8979], ["F", "2i", 0.1918, 0.7869, 0.5063], ["F", "2i", 0.252, 0.9959, 0.3648], ["F", "2i", 0.2789, 0.5309, 0.1214], ["F", "2i", 0.3446, 0.7394, 0.9811]], "relaxed_in": "r²SCAN+rVV10", "starting_structure": "a measured one from the Crystallography Open Database"}, "values": {"net_doping_per_cm3": [1e+18, 1e+19, 1e+20, 1e+21], "seebeck_coefficient_microvolt_per_K": {"300 K": [656, 458, 263, 89], "600 K": [728, 530, 332, 135], "900 K": [761, 562, 364, 164]}, "seebeck_coefficient_with_scattering_by_density_of_states_microvolt_per_K": {"300 K": [591, 393, 198, 20], "600 K": [680, 482, 284, 91], "900 K": [725, 527, 329, 132]}, "seebeck_coefficient_by_axis_microvolt_per_K": {"best conducting": {"300 K": [672, 474, 280, 104], "600 K": [734, 536, 338, 137], "900 K": [758, 560, 361, 158]}, "second": {"300 K": [644, 446, 251, 72], "600 K": [727, 528, 331, 140], "900 K": [772, 574, 376, 182]}, "third": {"300 K": [624, 426, 229, 46], "600 K": [704, 506, 308, 115], "900 K": [747, 549, 350, 155]}}, "conductivity_over_relaxation_time_1e18_per_ohm_m_s": {"300 K": [0.0048, 0.047, 0.45, 2.9], "600 K": [0.0023, 0.023, 0.22, 1.7], "900 K": [0.0015, 0.015, 0.14, 1.2]}, "conductivity_over_relaxation_time_by_axis_1e18_per_ohm_m_s": {"best conducting": {"300 K": [0.0076, 0.075, 0.73, 5.3], "600 K": [0.004, 0.04, 0.39, 3.1], "900 K": [0.0026, 0.026, 0.25, 2.1]}, "second": {"300 K": [0.0043, 0.043, 0.4, 2.3], "600 K": [0.0019, 0.019, 0.19, 1.4], "900 K": [0.0013, 0.013, 0.12, 1.1]}, "third": {"300 K": [0.0024, 0.023, 0.21, 1.0], "600 K": [0.00088, 0.0088, 0.084, 0.58], "900 K": [0.00052, 0.0052, 0.051, 0.4]}}, "fermi_level_below_the_valence_band_top_eV": {"300 K": [-0.14, -0.08, -0.02, 0.06], "600 K": [-0.35, -0.23, -0.11, 0.02], "900 K": [-0.58, -0.4, -0.22, -0.03]}, "conductivity_mass_in_electron_masses": {"300 K": [5.9, 5.9, 6.3, 9.7], "600 K": [12, 12, 13, 17], "900 K": [19, 19, 20, 24]}, "seebeck_mass_in_electron_masses": {"300 K": [3.5, 3.5, 3.5, 3.1], "600 K": [3.1, 3.1, 3.0, 2.6], "900 K": [2.6, 2.6, 2.6, 2.3]}, "highest_power_factor_over_relaxation_time_1e10_W_per_m_K2_s": {"300 K": 3.7, "600 K": 3.7, "900 K": 3.4}, "doping_at_that_power_factor_per_cm3": {"300 K": 3e+20, "600 K": 5e+20, "900 K": 7e+20}, "seebeck_coefficient_at_that_power_factor_microvolt_per_K": {"300 K": 181, "600 K": 197, "900 K": 198}, "gap_of_these_bands_eV": 3.54}, "ground_state": {"method": "r²SCAN+rVV10", "program": "dft", "energy_above_hull_meV_per_atom": 357, "magnetic_order": "none"}, "notes_on_the_results": {"notes": ["The holes are so heavy that they may hop rather than move in bands, which the calculation assumes.", "The bands are r²SCAN's, corrected by a fit to HSE06's own levels at 40 k-points. Near the edges the fit misses a point that is left out of it by about 1 meV, on average.", "The bands have a gap of 3.54 eV, against a gap of 2.73 eV in r²SCAN with spin–orbit coupling.", "Within 0.3 eV of their top, the valence bands have maxima at the zone-boundary point k = (0.5, 0, 0) (one valley), at the zone-boundary point k = (0.5, 0, −0.5) (one valley, 0.20 eV lower) and at the zone-boundary point k = (0, 0.5, 0) (one valley, 0.26 eV lower). Here k is in the reciprocal axes of the conventional cell. Valleys with a barrier of under 15 meV between them count as one. Where two bands cross, the interpolation can make the crossing look like a valley.", "The sums count the calculated bands' states within 1.2 eV of the band edges, with BoltzTraP2's limit on the Fermi function's argument (fd._FD_XMAX) set to 60. For the second set, our script finds the mean squared velocity at each energy in bins of 0.005 meV, on up to eight randomly shifted k-meshes.", "BoltzTraP2 interpolated the bands from 900 k-points that symmetry leaves distinct, and misses further points near the edges by about 1 meV. The crystal's lattice planes lie up to 8.9 Å apart, so each k-point near a band edge was put on a line of 16 across the zone, at right angles to those planes. As a check, the sums were repeated with lines of half as many, and with a Fourier series that is smoother from one line to the next, each time with other random shifts. That changes the given tables of Seebeck coefficients and conductivities by 1% or less, with a coefficient's size taken as at least 86 μV/K and at most 500.", "The remaining notes are on the crystal's structure and ground state.", "Its volume ends 5% smaller than in the measured structure from which it began. The calculation leaves out thermal and zero-point expansion."]}, "run_times": {"this_property": ["r²SCAN single point, 2 runs (26 atoms): 7 s (36 k-points) and 14 s (128 k-points) on 16 vCPUs (AMD EPYC).", "r²SCAN single point with band energies, 3 runs (26 atoms, 36 k-points): from 9 s (bands at 30 k-points) to 22 s (bands at 128 k-points) on 16 vCPUs (AMD EPYC), summing to 42 s.", "r²SCAN+SOC single point with band energies, 4 runs (26 atoms, 36 k-points): from 19 s (bands at 58 k-points) to 67 s (bands at 68 k-points) on 16 vCPUs, summing to 2.2 min.", "Gaussian-process model of a hybrid's correction to the bands, 3 runs: 1 s each on 4 vCPUs, summing to 3 s.", "HSE06+SOC single point with band energies, 3 runs (26 atoms, 16 k-points, light settings): from 1.9 min (bands at 9 k-points) to 3.3 min (bands at 12 k-points) on 32 vCPUs (Intel Xeon), summing to 7.7 min.", "r²SCAN+SOC single point with band energies, 9 runs (26 atoms, 36 k-points): from 41 s (bands at 85 k-points) to 2.8 min (bands at 86 k-points) on 16 vCPUs (Intel Xeon), summing to 14 min.", "BoltzTraP2, band interpolation and Boltzmann transport, 3 runs (26 atoms, 9 bands): from 15 s (452 irreducible k-points) to 29 s (900 irreducible k-points) on 4 vCPUs (AMD EPYC), summing to 59 s.", "BoltzTraP2, band interpolation and search for valleys (26 atoms, 9 bands, 135 irreducible k-points): 3 s on 4 vCPUs (AMD EPYC).", "Together these used 8.7 vCPU-hours."]}}